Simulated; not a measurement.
{"property": "capture of carriers at a defect's level", "host": "4H-SiC", "formula": "SiC", "space_group": "P6_3mc", "defect": "an interstitial C next to an interstitial N", "symbol": "C_i–N_i", "level": "(0/-1)", "series": ["Capture at the levels of C_i–N_i in 4H-SiC", "Capture at the (0/-1) level of C_i in 4H-SiC, alone and with a neighbouring defect", "Capture at the (0/-1) level of N_i in 4H-SiC, alone and with a neighbouring defect"], "method": "Every value is calculated by DFT, and not measured, in our plane-wave PAW DFT code. Each is under its method's name: the screened hybrid HSE06; DD-r²SCAN, which is r²SCAN with a share of 1/ε∞ = 0.151 of unscreened exact exchange; the middle-range hybrid HISS; or plain r²SCAN, whose gap is too narrow. The cell has 160 sites, on r²SCAN's lattice, with a shifted 2×2×2 k-mesh and smooth cutoffs centred on 480 eV (HSE06 and HISS) and 510 eV (DD-r²SCAN and r²SCAN). Each charge's start came from a search of many sites, shapes and spins in r²SCAN and HSE06, on an earlier build. HSE06 relaxed those starts. To find two states that a downhill path joins, one charge's structure is then given the other charge and relaxed. Each method relaxed both states at those spins, and followed each along the line through the minima, with closed shells kept unpolarised. Lower electronic states were searched for at both minima's structures, and not at the other points. The points take a looser SCF tolerance than the default, which moved a test's energy by under 0.2 meV. Where the carrier leaves its orbital on the defect, the difference of the two curves is extended as a straight line. Levels have Kumagai and Oba's correction (Phys. Rev. B 89, 195205), and count from that method's own band edges. The ions beyond the cell are added, as a second vibration that a point charge displaces, to the relaxation energies, Huang–Rhys factors, light, barriers and cross-sections. Cross-sections follow Alkauskas, Yan and Van de Walle (Phys. Rev. B 90, 075202), on each method's anharmonic curves. All take HSE06's electron–phonon coupling with the bands within 26 meV of the edge, uncorrected for the cell's charge, and a point charge's Sommerfeld factor at HSE06's harmonic mean mass. That analysis is by our own code. There is no spin–orbit coupling, dispersion term, vibrational entropy or narrowing of the gap by vibrations.", "lab_check": {"result": "This kind missed most of the marks that were set before it was compared with measurements. Only its levels passed. The figures are HSE06's, mostly for Si, Ge and GaN, and no gate oxide or silicon nitride was checked.", "levels": "Passed in HSE06 and DD-r²SCAN, and missed in the other two. 55 of 57 were found, and missed by 0.13 eV on average (10% of the gap), and by up to 0.67. DD-r²SCAN's missed by 0.13, HISS's by 0.18 and r²SCAN's by 0.28. Differences within a host missed by 0.14 eV, which is 90% of their mean size, though those over 0.2 eV had the right sign in 93% of pairs. The only three in oxides (Ga₂O₃ and ZnO) were all about 0.4 eV too shallow (34 to 71% of their depth). HSE06's gaps of GaN and AlN are 8% too narrow, and the other hybrids' 5 to 16% too wide. Oxides' gaps may be further off.", "relaxation_energies": "Missed. 20 were too large by 0.17 eV on average (53% of the measured mean), as an offset and not a factor, and the other hybrids' were larger still. In GaN about 0.07 eV of that comes from how the measured ones are defined. Changes within a host were good to 28%, and those over 0.1 eV had the right sign in 96% of pairs. Ten phonon energies were 37% too low, largely as they leave out the ions beyond the cell.", "light": "Missed. All 16 energies were too low, by 0.45 eV on average (17%; DD-r²SCAN's missed by 12% and HISS's by 11%) and by up to 1.3 in ZnO, though changes over 0.2 eV within a host all had the right sign. Ten widths in GaN were within 11% on average, but their order was unreliable.", "cross_sections": "Missed badly. 30 of 44 got a value. The 16 that release under three times their relaxation energy were off by a median factor of 10, and by up to 10⁵. The other 14 were off by a median factor of about 6,000, and by up to 10¹⁰ or more, nearly all too low, as were all 7 at attractive centres.", "barriers": "Missed. The cross-sections' own had a value for only 11, which missed by 0.02 eV on average, or as much as their size. Of the 16 classical barriers on the curves, 8 were under 0.1 eV, and the rest were 0.12 to 2.3 eV. So a high barrier or a small cross-section here doesn't show that the real capture is slow."}, "known_error": "A random sample, of 69 levels of 25 defects, was repeated in HSE06 in a cell about twice as large, at one k-point. In gaps over 2 eV the levels moved by 0.3% of the gap on average, the relaxation energies by 1.5% of their mean and the barriers by 5% of theirs. In narrower gaps those were 1.3%, 7% and 27%, the last mostly in a few cases. Cross-sections typically moved under twofold, but at worst by over 10⁵ (in Ge). By the later, fuller set of those repeats, about one in nine distances between the minima, and one in seven Huang–Rhys factors, moved by 10% or more. Searching 26 crossings in all coordinates changed their barriers by about 20% of their mean, and lowered 5 by over 0.1 eV. In a small cell, VASP's HSE06 repeated 172 sums of the two relaxation energies to 0.3% of their mean in the wider gaps, and to 0.5% in the narrower. In one more it ended in another electronic state, and was 55% higher. A barrier that rests on an extended curve is rough. Searching 61 defects again, with three times the random moves, found a lower state at 7 of their 183 stable charges (4%).", "definitions": "Q is the mass-weighted distance along the straight line from the higher charge's minimum (x = 0) to the lower's (x = 1). A charge's relaxation energy is its energy at the other's structure above its own minimum. Its phonon energy is from the cell's curvature along Q about that minimum, and its Huang–Rhys factor counts the phonons in its relaxation. A barrier on the curves is the least classical energy at which the two states meet, with the carrier at its band's edge. Tunnelling or a crossing off the line can make a real activation energy far lower, and a repulsive centre's field adds to it. Marcus's is (released − λ)²/4λ, for the mean relaxation energy λ, where the two are within twofold. A capture is inverted if it releases more than the final charge's relaxation energy. Light's energies are vertical ones, between the level and that band's edge. They're given where they lie in the gap and both charges keep the carrier on the defect, and don't show that it glows. A width is at half height, for a Gaussian. It takes one vibration along the line for all those in the cell, and so is narrower than they would give wherever soft and stiff ones both take part. A cross-section is for direct capture by many phonons alone, into one final structure, and is the coefficient over √(3kT/m), with the density-of-states mass. It leaves out capture through excited or hydrogen-like states, other vibrations, Auger capture and light, so a real one can be far larger. The carrier is taken to be in its band, though many oxides trap holes by themselves. A host's atom between the sites, with an empty site beside it, has sometimes just swung aside by about 1 Å, with its bonds whole. A small v is a vacancy.", "notes_with_values_in_HSE06_unless_they_name_another_method": ["Some of these results are doubtful; see the notes after them."], "band_gap_eV": {"HSE06": 3.14, "DD-r²SCAN": 3.5, "HISS": 3.68, "r²SCAN": 2.61}, "level_above_valence_band_eV": {"HSE06": 2.5, "DD-r²SCAN": 2.69, "HISS": 2.9, "r²SCAN": 2.13}, "distance_between_the_minima_u½Å": {"HSE06": 2.08, "DD-r²SCAN": 2.13, "HISS": 2.11, "r²SCAN": 2.11}, "longest_move_of_an_atom_Å": {"HSE06": 0.39, "DD-r²SCAN": 0.4, "HISS": 0.4, "r²SCAN": 0.4}, "part_of_each_relaxation_energy_from_ions_beyond_the_cell_eV": 0.09, "states": [{"charge": 0, "net_spin_μB": 1, "structure_in_HSE06": "One N lies 0.81 Å from a 4-fold site of C, with 1 C at 1.43 Å and 2 Si at 1.65 to 1.71 Å. One C lies between the sites, with 2 C at 1.43 to 1.50 Å and 1 Si at 1.72 Å. Of the host's other atoms, these have drawn apart: Si–C from 1.89 to 2.83 Å and Si–C from 1.89 to 2.87 Å.", "relaxation_energy_eV": {"HSE06": 0.82, "DD-r²SCAN": 0.87, "HISS": 0.96, "r²SCAN": 0.77}, "phonon_energy_meV": {"HSE06": 37, "DD-r²SCAN": 38, "HISS": 40, "r²SCAN": 37}, "Huang_Rhys_factor": {"HSE06": 20.0, "DD-r²SCAN": 21.0, "HISS": 22.0, "r²SCAN": 19.0}}, {"charge": -1, "net_spin_μB": 0, "structure_in_HSE06": "One N lies 0.82 Å from a 4-fold site of C, with 1 C at 1.44 Å and 2 Si at 1.65 to 1.71 Å. One C lies between the sites, with 2 C at 1.52 to 1.55 Å and 2 Si at 1.72 to 1.98 Å. Those two atoms are 2.28 Å apart. Of the host's other atoms, these have drawn apart: Si–C from 1.89 to 2.72 Å and Si–C from 1.89 to 2.86 Å.", "relaxation_energy_eV": {"HSE06": 0.63, "DD-r²SCAN": 0.67, "HISS": 0.71, "r²SCAN": 0.58}, "phonon_energy_meV": {"HSE06": 54, "DD-r²SCAN": 55, "HISS": 57, "r²SCAN": 53}, "Huang_Rhys_factor": {"HSE06": 11.0, "DD-r²SCAN": 11.0, "HISS": 12.0, "r²SCAN": 10.0}}], "electron_capture": {"reaction": "C_i–N_i(0) + e⁻ → C_i–N_i(-1)", "centre": "neutral", "energy_released_eV": {"HSE06": 0.64, "DD-r²SCAN": 0.81, "HISS": 0.79, "r²SCAN": 0.48}, "barrier_on_the_curves_eV": {"HSE06": 0.0, "DD-r²SCAN": 0.03, "HISS": 0.01, "r²SCAN": 0.01}, "Marcus's_barrier_eV": {"HSE06": 0.0, "DD-r²SCAN": 0.0, "HISS": 0.0, "r²SCAN": 0.01}, "emitted_light_eV": {"DD-r²SCAN": 0.14, "HISS": 0.07}, "absorbed_light_that_frees_the_carrier_eV": {"HSE06": 1.46, "DD-r²SCAN": 1.68, "HISS": 1.74, "r²SCAN": 1.24}, "direct_multiphonon_cross_section_at_300_K_cm²": {"HSE06": 4.1e-14, "DD-r²SCAN": 1.9e-14, "HISS": 3.7e-14, "r²SCAN": 5.4e-14}, "its_range_among_the_hybrids_in_decades": 0.3, "in_HSE06": {"coupling_eV_per_u½Å": 0.067, "coupling_taken_at": "C_i–N_i(-1)", "Sommerfeld_factor_at_300_K": 1.0, "coefficient_at_300_K_cm³_per_s": 8.1e-07, "cross_section_cm²": {"150 K": 6e-14, "450 K": 3.2e-14}, "its_activation_energy_near_300_K_eV": -0.02}}, "hole_capture": {"reaction": "C_i–N_i(-1) + h⁺ → C_i–N_i(0)", "centre": "attractive", "energy_released_eV": {"HSE06": 2.5, "DD-r²SCAN": 2.69, "HISS": 2.9, "r²SCAN": 2.13}, "barrier_rests_on_an_extended_curve_in": "HSE06, DD-r²SCAN, HISS and r²SCAN", "Marcus's_barrier_eV": {"HSE06": 1.09, "DD-r²SCAN": 1.19, "HISS": 1.27, "r²SCAN": 0.78}, "emitted_light_eV": {"HSE06": 1.68, "DD-r²SCAN": 1.82, "HISS": 1.94, "r²SCAN": 1.36}, "its_width_at_0_K_eV": {"HSE06": 0.45, "DD-r²SCAN": 0.45, "HISS": 0.49, "r²SCAN": 0.42}, "absorbed_light_that_frees_the_carrier_eV": {"HSE06": 3.13, "DD-r²SCAN": 3.37, "HISS": 3.61}, "doubts_on_the_cross_section": "In HSE06 the capture releases over three times its relaxation energy, where one vibration gives far too little, and other routes usually take over. With the coupling at C_i–N_i(-1) instead, HSE06 gives 3e-22 cm². An attractive centre often captures much faster through its hydrogen-like states.", "direct_multiphonon_cross_section_at_300_K_cm²": {"HSE06": 4.7e-21, "DD-r²SCAN": 4.8e-22, "HISS": 3.5e-22, "r²SCAN": 4.5e-19}, "its_range_among_the_hybrids_in_decades": 1.1, "in_HSE06": {"coupling_eV_per_u½Å": 0.082, "coupling_taken_at": "C_i–N_i(0)", "Sommerfeld_factor_at_300_K": 13.0, "coefficient_at_300_K_cm³_per_s": 4.3e-14, "cross_section_cm²": {"150 K": 3.6e-21, "450 K": 1.3e-20}, "its_activation_energy_near_300_K_eV": 0.04}}, "agreement_between_methods": {"the_level_lies": {"in the gap's upper half": "HSE06, DD-r²SCAN, HISS and r²SCAN"}, "the_lower_barrier_on_the_curves_is": {"the electron's": "HSE06, DD-r²SCAN, HISS and r²SCAN"}, "the_electron's_capture_is": {"inverted": "HSE06, DD-r²SCAN and HISS", "not inverted": "r²SCAN"}, "the_hole's_capture_is": {"inverted": "HSE06, DD-r²SCAN, HISS and r²SCAN"}, "range_of_λ_among_the_hybrids_as_percent_of_its_mean": 15}, "atoms_in_HSE06": {"orbital_that_takes_the_carrier": "By Löwdin's projections at x = 0.5 and one k-point, which can make like atoms differ, it has 42% on C1 (mostly p) and 7% on C2 (mostly p), and 4% on the half of the atoms that is furthest from the defect.", "bonds_and_near_distances_that_change_most_Å_from_0_to_-1": ["Si3–C1 2.424 → 1.976", "C4–Si3 1.849 → 1.950", "C2–C1 1.431 → 1.518", "C3–C1 1.496 → 1.552", "Si5–C2 1.904 → 1.856", "Si4–C2 1.845 → 1.799"], "columns": "atom | place at x = 0, in Å from the defect's middle | move to x = 1, in Å | moments at x = 0 and 1, in μB | Bader charges likewise", "nearest_atoms": ["N1 | -0.73 0.79 0.27 | 0.01 -0.01 0.01 | 0.01 0.00 | -2.01 -2.02", "C1 | 0.73 -0.79 -0.27 | -0.15 -0.07 -0.36 | 0.36 0.00 | -0.94 -1.34", "C2 | 1.70 -1.82 -0.48 | 0.02 -0.01 0.10 | 0.08 0.00 | -2.04 -2.18", "C3 | 0.42 0.64 -0.58 | 0.01 0.04 0.00 | 0.07 0.00 | -0.94 -1.05", "Si1 | -1.97 1.86 0.47 | 0.00 -0.01 0.00 | 0.00 0.00 | 2.97 2.96", "Si2 | -0.70 -0.87 0.69 | 0.03 -0.03 -0.12 | 0.05 0.00 | 2.99 2.98", "Si3 | 1.50 -1.83 -2.32 | -0.11 0.08 0.12 | 0.04 0.00 | 2.89 2.91", "Si4 | 3.09 -0.91 0.30 | -0.01 -0.01 0.03 | 0.04 0.00 | 2.87 2.88", "Si5 | 1.42 -3.54 0.29 | 0.01 0.01 0.02 | 0.02 0.00 | 2.83 2.84", "C4 | 3.01 -2.74 -2.88 | -0.05 0.04 0.02 | 0.01 0.00 | -2.88 -2.86"]}, "curves_in_HSE06": {"columns": "x | Q in u½Å | the cell's energy in eV above its own minimum, of C_i–N_i(0) | of C_i–N_i(-1). Brackets mark a point that the curve leaves out, as one charge's electrons are changing their state there or before it, and a dash one that wasn't obtained.", "points": ["-1.40 | -2.90 | 2.607 | (2.822)", "-1.09 | -2.26 | 1.426 | (1.812)", "-0.79 | -1.63 | 0.655 | 1.181", "-0.47 | -0.98 | 0.198 | 0.810", "0.00 | 0.00 | 0.000 | 0.540", "0.25 | 0.52 | 0.040 | 0.403", "0.50 | 1.04 | 0.160 | 0.235", "0.75 | 1.56 | 0.379 | 0.075", "1.00 | 2.08 | 0.727 | 0.000", "1.36 | 2.83 | (1.517) | 0.250", "1.54 | 3.20 | (2.090) | 0.630", "1.77 | 3.67 | (3.069) | 1.436", "1.99 | 4.12 | – | 2.640"]}, "host_crystal": {"primitive_cell_Å": ["3.0779 0.0000 0.0000", "-1.5390 2.6655 0.0000", "0.0000 0.0000 10.0772"], "supercell_matrix": [[0, 4, 0], [2, -1, -1], [-5, -2, 0]], "nearest_image_Å": 12.3, "means_over_directions_in_r²SCAN": {"optical_permittivity": 6.64, "static_permittivity": 10.0, "mean_longitudinal_optical_phonon_meV": 121}, "masses_of_one_band_and_valley_in_HSE06": {"electron": {"density_of_states": 0.35, "harmonic_mean": 0.34}, "hole": {"density_of_states": 1.6, "harmonic_mean": 0.68}}}, "notes_on_the_results": {"notes_with_values_in_HSE06_unless_they_name_another_method": ["C_i–N_i(0) is never the lowest charge (a negative U), by at least 0.16 eV: +1 and -1 are equal at 2.66 eV from the valence band's edge."]}, "run_times": ["HSE06 relaxation and search for lower electronic states in our DFT code, 3 runs (162 atoms): 23 to 30 s each on one H100.", "HSE06 in our DFT code: both charges' relaxations, the points of both curves, and the searches for lower electronic states (162 atoms): 233 s on one H100.", "HSE06 relaxation of the perfect supercell, and band edges in the primitive cell, in our DFT code (160 atoms): 14 s on one H200.", "HSE06 electron–phonon couplings with the band edges in our DFT code (162 atoms): 142 s on one H100.", "DD-r²SCAN in our DFT code: both charges' relaxations, the points of both curves, and the searches for lower electronic states (162 atoms): 275 s on one H100.", "DD-r²SCAN relaxation of the perfect supercell, and band edges in the primitive cell, in our DFT code (160 atoms): 15 s on one H200.", "HISS in our DFT code: both charges' relaxations, the points of both curves, and the searches for lower electronic states (162 atoms): 255 s on one H100.", "HISS relaxation of the perfect supercell, and band edges in the primitive cell, in our DFT code (160 atoms): 38 s on one H200.", "r²SCAN in our DFT code: both charges' relaxations, the points of both curves, and the searches for lower electronic states (162 atoms): 1,422 s on 32 vCPUs (AMD EPYC 9755).", "r²SCAN relaxation of the perfect supercell, and band edges in the primitive cell, in our DFT code (160 atoms): 17 s on 32 vCPUs (AMD EPYC)."]}